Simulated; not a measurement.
{"material": "RhGa on c-BN(110)", "family": "contacts to nitride semiconductors", "design": {"semiconductor": "c-BN", "face": "(110)", "contact": "RhGa"}, "name": "RhGa on c-BN(110)", "semiconductor": "c-BN", "semiconductor_face": "(110)", "contact": "RhGa", "contact_structure": "relaxed from COD 1540930", "contact_space_group": "Pm-3m", "spin": "none, so any magnetic order is left out", "terminating_element": null, "segregated_element": null, "method": "Periodic cells of alternating semiconductor and contact, each with two interfaces and its own orientation of the contact, which takes the strain. The learned potential PET-MAD chose each cell's endings and arrangement. Our DFT code then relaxed all but the semiconductor's middle in r²SCAN (PAW, 480 eV). A barrier joins r²SCAN's Fermi level to the bulk's HSE06 band edges through the electrostatic potential in that middle, with spin–orbit coupling in the valence edge. It and the interface energy are means of the cell's two interfaces. The interface energy is against the bulk semiconductor and the strained contact, whose strain energy is the learned potential's, at the chemical potentials given, which are in the middle of any range that is left free, and against the pure element for any added atoms. That with no reservoir has each cell at the potentials that favour it least, of those that the two crystals allow. A relaxation has settled once its forces are under 0.12 eV/Å and the next step promises under 0.03 eV, or once they are under 0.35 eV/Å and two steps have gained under 0.03 eV.", "check_against_measurements": {"summary": "This method failed its comparison with measurements on such contacts. Against published electron barriers of 13 contacts on GaN and AlN, it was 1.16 eV off (root mean square), though studies of n-type and p-type layers differ by more than that among themselves. Within one study, the difference between two contacts was 1.00 eV off, which is worse than the 0.42 eV of predicting none. AlGaN₂, BN, most compounds and interface energies are unchecked. That comparison came before the search was made to favour stoichiometric faces, and a rerun of most of its cases was still worse than predicting none. The calculated gaps of GaN and AlN are 3.15 and 5.61 eV, against a measured 3.43 (Liu et al., MRS Proceedings) and 6.02 (Physical Review B 82, 075208, 2010). So these values are this method's, and aren't known to be a real contact's.", "properties": {}}, "notes": ["every interface is clean and at 0 K; the search lets the outer 3 to 4 Å of each crystal mix, which for a reactive metal can take up most or all of the contact, as that may be only 11 Å thick", "the search is short and can miss the lowest arrangement, and the barriers have no image lowering or band bending", "the k-mesh is shifted to leave out the zone's centre, so states at a band's very edge aren't sampled; a negative barrier means that the Fermi level lies in the band, and its size is rough", "VASP supplied the band edges' small steps from the k-mesh to the true extrema, and the spin–orbit shift", "in choosing the cells, any more or less N than a stoichiometric face has was priced at whichever end of the semiconductor's range of chemical potentials favours it least"], "electron_barrier_eV": 2.87, "hole_barrier_eV": 2.91, "hse06_band_gap_eV": 5.78, "interface_energy_J_per_m2": 3.85, "interface_energy_with_no_reservoir_J_per_m2": 3.99, "values_are": "means over the cells", "cells_without_a_result": 0, "barrier_standard_error_eV": 0.14, "barrier_standard_error_is": "from the 0.27 eV by which such a contact's cells usually scatter", "chemical_potentials_against_the_elements_eV": {"B": -1.32, "N": -1.32, "Rh": -0.73, "Ga": -0.73}, "cells": [{"contact_face": "(110)", "contact_strains_percent": [-1.8, -1.8], "area_angstrom2": 36.9, "formula": "B64Ga21N64Rh21", "electron_barrier_eV": 2.93, "hole_barrier_eV": 2.85, "interface_energy_J_per_m2": 3.87, "k_mesh": [6, 4, 1], "largest_force_eV_per_angstrom": 0.226, "relaxation_settled": true, "thickest_mixed_layer_angstrom": 0.0, "contact_atoms": 42, "contact_atoms_over_3.6_angstrom_from_the_semiconductors": 30, "structure_from_the_learned_potential": {"lattice_angstrom": [[5.11, 0.0, 0.0], [0.0, 7.227, 0.0], [-1.29, 1.798, 36.455]], "species": ["Ga", "Ga", "Rh", "Ga", "Rh", "Rh", "Rh", "Ga", "Rh", "Ga", "Rh", "Ga", "N", "B", "N", "N", "N", "B", "B", "B", "N", "N", "B", "B", "B", "N", "N", "B", "N", "N", "N", "B", "N", "B", "B", "B", "B", "B", "N", "N", "B", "B", "N", "N", "B", "N", "B", "B", "B", "N", "N", "N", "N", "N", "N", "N", "B", "B", "B", "B", "N", "N", "N", "N", "B", "B", "B", "B", "N", "N", "N", "N", "B", "B", "B", "B", "N", "N", "N", "N", "B", "B", "B", "B", "N", "N", "N", "N", "B", "B", "B", "B", "N", "N", "N", "N", "B", "B", "B", "B", "B", "N", "N", "B", "N", "N", "B", "B", "B", "N", "N", "N", "B", "B", "B", "N", "B", "B", "B", "N", "N", "B", "N", "N", "B", "N", "B", "N", "B", "B", "N", "N", "B", "B", "B", "N", "N", "N", "B", "N", "Ga", "Rh", "Ga", "Rh", "Ga", "Rh", "Rh", "Rh", "Ga", "Rh", "Ga", "Ga", "Rh", "Ga", "Rh", "Ga", "Rh", "Ga", "Rh", "Ga", "Rh", "Ga", "Rh", "Ga", "Rh", "Ga", "Rh", "Ga", "Rh", "Ga"], "cartesian_positions_angstrom": [[4.678, 7.126, -13.912], [2.974, 2.357, -13.909], [2.1, 7.117, -14.004], [1.269, 4.721, -13.781], [0.431, 2.344, -13.991], [3.837, 4.752, -13.974], [3.814, 1.145, -11.895], [1.252, 1.074, -11.883], [2.317, 3.543, -11.723], [2.821, 6.046, -11.693], [0.229, 5.864, -11.645], [4.855, 3.435, -11.51], [2.534, 2.685, -9.581], [3.814, 1.856, -9.57], [5.095, 2.67, -9.539], [2.578, 6.222, -9.507], [0.02, 6.224, -9.506], [1.287, 5.503, -9.4], [1.272, 1.971, -9.377], [3.857, 5.53, -9.332], [3.828, 0.878, -8.351], [1.276, 0.884, -8.344], [5.109, 0.015, -8.322], [2.564, 0.003, -8.313], [2.555, 3.596, -8.303], [1.275, 4.465, -8.307], [3.84, 4.459, -8.308], [5.106, 3.586, -8.286], [2.553, 2.696, -7.032], [-0.001, 6.322, -7.03], [2.558, 6.321, -7.026], [3.83, 1.798, -7.02], [-0.002, 2.698, -7.021], [1.281, 5.42, -6.998], [1.277, 1.809, -6.995], [3.831, 5.418, -6.99], [2.554, -0.003, -5.737], [5.109, 0.003, -5.744], [1.275, 0.904, -5.749], [3.832, 0.898, -5.756], [2.555, 3.605, -5.745], [0.002, 3.606, -5.74], [3.833, 4.507, -5.748], [1.277, 4.511, -5.748], [1.283, 1.811, -4.462], [-0.002, 2.704, -4.477], [3.828, 1.806, -4.469], [1.279, 5.415, -4.462], [3.826, 5.416, -4.464], [2.556, 2.712, -4.475], [5.107, 6.315, -4.48], [2.55, 6.318, -4.465], [3.832, 4.517, -3.194], [3.832, 0.903, -3.194], [1.278, 4.517, -3.194], [1.278, 0.903, -3.194], [0.0, 0.0, -3.194], [0.0, 3.613, -3.194], [2.555, 0.0, -3.194], [2.555, 3.613, -3.194], [0.0, 6.323, -1.916], [0.0, 2.71, -1.916], [2.555, 6.323, -1.916], [2.555, 2.71, -1.916], [1.278, 1.807, -1.916], [1.278, 5.42, -1.916], [3.832, 1.807, -1.916], [3.832, 5.42, -1.916], [1.278, 0.903, -0.639], [1.278, 4.517, -0.639], [3.832, 0.903, -0.639], [3.832, 4.517, -0.639], [2.555, 3.613, -0.639], [2.555, 7.227, -0.639], [5.11, 3.613, -0.639], [5.11, 7.227, -0.639], [2.555, 2.71, 0.639], [2.555, 6.323, 0.639], [0.0, 2.71, 0.639], [0.0, 6.323, 0.639], [3.832, 5.42, 0.639], [3.832, 1.807, 0.639], [1.278, 5.42, 0.639], [1.278, 1.807, 0.639], [3.832, 4.517, 1.916], [3.832, 0.903, 1.916], [1.278, 4.517, 1.916], [1.278, 0.903, 1.916], [0.0, 0.0, 1.916], [0.0, 3.613, 1.916], [2.555, 0.0, 1.916], [2.555, 3.613, 1.916], [0.0, 6.323, 3.194], [0.0, 2.71, 3.194], [2.555, 6.323, 3.194], [2.555, 2.71, 3.194], [1.278, 1.807, 3.194], [1.278, 5.42, 3.194], [3.832, 1.807, 3.194], [3.832, 5.42, 3.194], [2.554, 0.0, 4.465], [3.835, 4.514, 4.466], [3.834, 0.895, 4.474], [0.0, 3.613, 4.464], [1.279, 4.51, 4.47], [1.274, 0.896, 4.47], [5.112, -0.004, 4.46], [2.56, 3.613, 4.468], [3.833, 5.413, 5.732], [2.553, 6.313, 5.74], [5.108, 2.701, 5.744], [5.112, 6.316, 5.741], [1.277, 1.802, 5.737], [3.83, 1.806, 5.739], [1.279, 5.409, 5.738], [2.552, 2.701, 5.75], [2.557, -0.0, 6.978], [5.106, 3.613, 6.984], [5.108, -0.004, 6.993], [3.827, 4.498, 7.007], [1.277, 0.89, 7.012], [2.55, 3.601, 7.015], [1.273, 4.499, 7.022], [3.832, 0.902, 7.023], [3.827, 5.397, 8.269], [2.559, 6.27, 8.294], [1.282, 5.396, 8.301], [5.113, 6.266, 8.297], [1.285, 1.796, 8.304], [3.827, 1.822, 8.316], [5.112, 2.682, 8.33], [2.542, 2.679, 8.344], [2.579, 0.104, 9.33], [5.102, 3.77, 9.37], [0.009, 0.078, 9.393], [3.851, 0.809, 9.506], [1.301, 0.801, 9.507], [3.814, 4.478, 9.524], [2.538, 3.652, 9.572], [1.257, 4.487, 9.58], [3.577, 5.241, 11.512], [4.067, 0.443, 11.646], [1.55, 0.62, 11.698], [1.039, 5.35, 11.719], [5.084, 2.879, 11.885], [2.535, 2.952, 11.894], [2.558, 6.556, 13.973], [4.26, 4.147, 13.991], [5.1, 6.523, 13.778], [0.818, 1.694, 14.003], [1.692, 4.161, 13.907], [3.398, 1.704, 13.912], [2.539, 2.929, 16.095], [5.094, 2.935, 16.084], [4.249, 0.518, 16.097], [1.697, 0.51, 16.084], [0.844, 5.345, 16.085], [3.396, 5.347, 16.075], [0.836, 1.724, 18.228], [3.393, 1.723, 18.227], [2.541, 6.538, 18.227], [5.098, 6.542, 18.227], [4.249, 4.138, 18.227], [1.689, 4.137, 18.227], [4.243, 0.515, 20.358], [1.692, 0.508, 20.372], [0.838, 5.343, 20.368], [3.391, 5.345, 20.38], [2.536, 2.928, 20.358], [5.091, 2.932, 20.371]]}, "structure_relaxed_in_r2scan": {"lattice_angstrom": [[5.11, 0.0, 0.0], [0.0, 7.227, 0.0], [-1.265, 1.802, 36.268]], "species": ["Ga", "Ga", "Rh", "Ga", "Rh", "Rh", "Rh", "Ga", "Rh", "Ga", "Rh", "Ga", "N", "B", "N", "N", "N", "B", "B", "B", "N", "N", "B", "B", "B", "N", "N", "B", "N", "N", "N", "B", "N", "B", "B", "B", "B", "B", "N", "N", "B", "B", "N", "N", "B", "N", "B", "B", "B", "N", "N", "N", "N", "N", "N", "N", "B", "B", "B", "B", "N", "N", "N", "N", "B", "B", "B", "B", "N", "N", "N", "N", "B", "B", "B", "B", "N", "N", "N", "N", "B", "B", "B", "B", "N", "N", "N", "N", "B", "B", "B", "B", "N", "N", "N", "N", "B", "B", "B", "B", "B", "N", "N", "B", "N", "N", "B", "B", "B", "N", "N", "N", "B", "B", "B", "N", "B", "B", "B", "N", "N", "B", "N", "N", "B", "N", "B", "N", "B", "B", "N", "N", "B", "B", "B", "N", "N", "N", "B", "N", "Ga", "Rh", "Ga", "Rh", "Ga", "Rh", "Rh", "Rh", "Ga", "Rh", "Ga", "Ga", "Rh", "Ga", "Rh", "Ga", "Rh", "Ga", "Rh", "Ga", "Rh", "Ga", "Rh", "Ga", "Rh", "Ga", "Rh", "Ga", "Rh", "Ga"], "cartesian_positions_angstrom": [[4.636, 7.188, -13.824], [2.919, 2.423, -13.814], [2.042, 7.192, -13.887], [1.224, 4.786, -13.705], [0.399, 2.41, -13.841], [3.777, 4.807, -13.933], [3.747, 1.2, -11.846], [1.182, 1.102, -11.633], [2.36, 3.687, -11.638], [2.726, 6.149, -11.584], [0.112, 5.877, -11.644], [4.881, 3.457, -11.415], [2.537, 2.735, -9.573], [3.807, 1.912, -9.576], [5.09, 2.712, -9.523], [2.571, 6.236, -9.5], [0.019, 6.233, -9.509], [1.287, 5.5, -9.385], [1.27, 1.902, -9.563], [3.855, 5.523, -9.342], [3.824, 0.904, -8.35], [1.278, 0.906, -8.331], [5.113, 0.044, -8.342], [2.555, 0.026, -8.323], [2.555, 3.608, -8.32], [1.279, 4.485, -8.29], [3.838, 4.49, -8.281], [5.11, 3.6, -8.295], [2.555, 2.703, -7.027], [0.001, 6.33, -7.026], [2.552, 6.324, -7.017], [3.83, 1.806, -7.032], [0.0, 2.699, -7.016], [1.275, 5.422, -7.0], [1.279, 1.804, -7.027], [3.834, 5.43, -6.994], [2.556, -0.003, -5.748], [5.11, 0.0, -5.75], [1.28, 0.896, -5.75], [3.833, 0.899, -5.752], [2.556, 3.604, -5.748], [-0.002, 3.602, -5.745], [3.833, 4.513, -5.741], [1.276, 4.508, -5.74], [1.276, 1.802, -4.474], [0.0, 2.708, -4.466], [3.832, 1.806, -4.474], [1.279, 5.42, -4.467], [3.832, 5.421, -4.466], [2.552, 2.706, -4.467], [5.11, 6.322, -4.469], [2.556, 6.324, -4.467], [3.832, 4.517, -3.194], [3.832, 0.903, -3.194], [1.278, 4.517, -3.194], [1.278, 0.903, -3.194], [0.0, 0.0, -3.194], [0.0, 3.613, -3.194], [2.555, 0.0, -3.194], [2.555, 3.613, -3.194], [0.0, 6.323, -1.916], [0.0, 2.71, -1.916], [2.555, 6.323, -1.916], [2.555, 2.71, -1.916], [1.278, 1.807, -1.916], [1.278, 5.42, -1.916], [3.832, 1.807, -1.916], [3.832, 5.42, -1.916], [1.278, 0.903, -0.639], [1.278, 4.517, -0.639], [3.832, 0.903, -0.639], [3.832, 4.517, -0.639], [2.555, 3.613, -0.639], [2.555, 7.227, -0.639], [5.11, 3.613, -0.639], [5.11, 7.227, -0.639], [2.555, 2.71, 0.639], [2.555, 6.323, 0.639], [0.0, 2.71, 0.639], [0.0, 6.323, 0.639], [3.832, 5.42, 0.639], [3.832, 1.807, 0.639], [1.278, 5.42, 0.639], [1.278, 1.807, 0.639], [3.832, 4.517, 1.916], [3.832, 0.903, 1.916], [1.278, 4.517, 1.916], [1.278, 0.903, 1.916], [0.0, 0.0, 1.916], [0.0, 3.613, 1.916], [2.555, 0.0, 1.916], [2.555, 3.613, 1.916], [0.0, 6.323, 3.194], [0.0, 2.71, 3.194], [2.555, 6.323, 3.194], [2.555, 2.71, 3.194], [1.278, 1.807, 3.194], [1.278, 5.42, 3.194], [3.832, 1.807, 3.194], [3.832, 5.42, 3.194], [2.555, 0.002, 4.464], [3.832, 4.516, 4.467], [3.833, 0.904, 4.47], [0.0, 3.614, 4.47], [1.277, 4.518, 4.471], [1.279, 0.905, 4.468], [5.112, 0.002, 4.466], [2.554, 3.614, 4.473], [3.831, 5.414, 5.744], [2.556, 6.325, 5.741], [5.112, 2.712, 5.748], [5.108, 6.32, 5.742], [1.278, 1.812, 5.744], [3.837, 1.81, 5.749], [1.279, 5.417, 5.751], [2.558, 2.707, 5.752], [2.554, 0.012, 6.997], [5.114, 3.614, 7.03], [5.111, 0.011, 7.0], [3.834, 4.508, 7.014], [1.278, 0.914, 7.013], [2.554, 3.615, 7.031], [1.279, 4.512, 7.028], [3.831, 0.912, 7.024], [3.833, 5.406, 8.294], [2.562, 6.296, 8.283], [1.275, 5.42, 8.32], [5.109, 6.296, 8.286], [1.28, 1.835, 8.324], [3.837, 1.851, 8.34], [5.112, 2.713, 8.333], [2.549, 2.711, 8.347], [2.578, 0.104, 9.343], [5.103, 3.712, 9.56], [0.011, 0.081, 9.385], [3.853, 0.814, 9.506], [1.294, 0.818, 9.5], [3.812, 4.518, 9.522], [2.529, 3.716, 9.579], [1.261, 4.544, 9.571], [3.604, 5.262, 11.415], [3.947, 0.454, 11.638], [1.45, 0.727, 11.581], [1.082, 5.488, 11.639], [5.022, 2.911, 11.641], [2.475, 3.004, 11.84], [2.507, 6.609, 13.93], [4.24, 4.213, 13.844], [5.063, 6.591, 13.704], [0.777, 1.769, 13.889], [1.652, 4.225, 13.813], [3.368, 1.764, 13.822], [2.506, 2.984, 15.998], [5.055, 2.989, 15.964], [4.214, 0.569, 16.008], [1.647, 0.571, 15.988], [0.795, 5.389, 16.008], [3.364, 5.389, 15.971], [0.796, 1.778, 18.133], [3.355, 1.773, 18.134], [2.509, 6.591, 18.134], [5.062, 6.593, 18.134], [4.211, 4.182, 18.134], [1.655, 4.188, 18.134], [4.216, 0.57, 20.257], [1.648, 0.571, 20.281], [0.796, 5.389, 20.26], [3.366, 5.388, 20.298], [2.506, 2.983, 20.271], [5.056, 2.989, 20.306]]}}, {"contact_face": "(100)", "contact_strains_percent": [4.2, -1.8], "area_angstrom2": 55.4, "formula": "B84Ga24N84Rh26", "electron_barrier_eV": 2.73, "hole_barrier_eV": 3.05, "interface_energy_J_per_m2": 3.96, "k_mesh": [4, 4, 1], "largest_force_eV_per_angstrom": 0.296, "relaxation_settled": true, "thickest_mixed_layer_angstrom": 0.0, "contact_atoms": 50, "contact_atoms_over_3.6_angstrom_from_the_semiconductors": 30, "structure_from_the_learned_potential": {"lattice_angstrom": [[5.11, 3.613, 0.0], [-5.11, 7.227, 0.0], [2.506, -2.507, 31.89]], "species": ["Rh", "Rh", "Rh", "Rh", "Rh", "Rh", "Ga", "Ga", "Ga", "Ga", "Ga", "Ga", "Rh", "Rh", "Rh", "Rh", "N", "N", "N", "N", "N", "B", "N", "B", "B", "B", "B", "B", "B", "N", "N", "N", "N", "B", "N", "B", "N", "B", "B", "B", "N", "N", "N", "N", "B", "B", "B", "N", "N", "B", "B", "B", "N", "N", "B", "B", "N", "B", "N", "N", "B", "N", "B", "B", "N", "N", "N", "N", "N", "N", "B", "B", "B", "B", "B", "B", "N", "N", "N", "N", "N", "N", "B", "B", "B", "B", "B", "B", "N", "N", "N", "N", "N", "N", "B", "B", "B", "B", "B", "B", "N", "N", "N", "N", "N", "N", "B", "B", "B", "B", "B", "B", "N", "N", "N", "N", "N", "N", "B", "B", "B", "B", "B", "B", "N", "N", "N", "N", "N", "N", "B", "B", "B", "B", "B", "B", "B", "B", "N", "B", "N", "B", "N", "B", "N", "B", "N", "N", "B", "B", "B", "N", "B", "B", "N", "B", "N", "N", "N", "N", "B", "B", "N", "B", "B", "N", "N", "N", "N", "B", "B", "N", "B", "B", "B", "B", "B", "B", "N", "N", "N", "N", "N", "N", "Rh", "Rh", "Rh", "Rh", "Ga", "Ga", "Ga", "Ga", "Ga", "Ga", "Rh", "Rh", "Rh", "Rh", "Rh", "Rh", "Ga", "Ga", "Ga", "Ga", "Ga", "Ga", "Rh", "Rh", "Rh", "Rh", "Rh", "Rh", "Ga", "Ga", "Ga", "Ga", "Ga", "Ga"], "cartesian_positions_angstrom": [[1.169, 8.972, -13.044], [0.301, 4.745, -13.034], [2.036, 2.323, -13.031], [-1.364, 7.17, -13.018], [4.576, 4.182, -12.935], [2.893, 6.544, -12.891], [-3.525, 7.412, -11.488], [0.809, 6.811, -11.484], [2.469, 4.396, -11.462], [-1.76, 5.089, -11.444], [-0.133, 2.611, -11.445], [-0.958, 9.404, -11.431], [1.204, 8.897, -10.258], [0.424, 4.689, -10.195], [-1.308, 7.321, -10.168], [1.918, 2.257, -10.126], [3.828, 4.445, -8.326], [-3.814, 8.12, -8.312], [1.285, 8.051, -8.294], [-1.271, 4.429, -8.261], [1.27, 4.464, -8.25], [2.556, 3.681, -8.221], [-1.273, 8.053, -8.199], [-2.553, 7.329, -8.161], [-0.01, 7.316, -8.135], [0.001, 0.196, -8.121], [0.001, 3.741, -8.071], [-2.541, 3.774, -8.052], [3.829, 5.392, -7.063], [0.012, 9.931, -7.068], [2.549, 6.285, -7.05], [0.002, 2.664, -7.04], [-2.565, 6.292, -7.045], [-1.277, 9.058, -7.034], [0.002, 6.287, -7.029], [-3.834, 5.421, -7.031], [2.556, 2.694, -7.032], [-1.281, 5.418, -7.03], [1.272, 5.415, -7.022], [1.294, 1.806, -7.018], [3.83, 4.51, -5.749], [1.274, 8.119, -5.746], [-1.276, 8.13, -5.74], [1.279, 0.892, -5.742], [-0.006, 7.226, -5.72], [2.557, 3.606, -5.726], [-2.552, 7.224, -5.731], [-1.282, 4.502, -5.737], [1.275, 4.5, -5.74], [0.0, 0.001, -5.727], [-0.001, 3.6, -5.712], [-2.558, 3.606, -5.709], [0.0, 6.321, -4.471], [-0.004, 9.933, -4.477], [-1.279, 9.031, -4.453], [-1.281, 1.798, -4.457], [2.552, 6.313, -4.471], [-3.835, 5.419, -4.46], [-2.557, 6.321, -4.476], [-0.006, 2.699, -4.47], [1.274, 5.414, -4.458], [2.555, 2.703, -4.47], [-1.277, 5.421, -4.456], [1.279, 1.805, -4.458], [1.278, 8.13, -3.194], [1.278, 0.903, -3.194], [3.832, 4.517, -3.194], [-1.278, 4.517, -3.194], [-1.278, 8.13, -3.194], [1.278, 4.517, -3.194], [-2.555, 7.227, -3.194], [2.555, 3.613, -3.194], [0.0, 3.613, -3.194], [0.0, 7.227, -3.194], [-5.11, 7.227, -3.194], [-2.555, 3.613, -3.194], [-2.555, 6.323, -1.916], [2.555, 2.71, -1.916], [0.0, 2.71, -1.916], [0.0, 6.323, -1.916], [0.0, 9.936, -1.916], [2.555, 6.323, -1.916], [-1.278, 9.033, -1.916], [-1.278, 1.807, -1.916], [1.278, 5.42, -1.916], [-3.832, 5.42, -1.916], [1.278, 1.807, -1.916], [-1.278, 5.42, -1.916], [-1.278, 8.13, -0.639], [3.832, 4.517, -0.639], [1.278, 4.517, -0.639], [1.278, 8.13, -0.639], [1.278, 0.903, -0.639], [-1.278, 4.517, -0.639], [-5.11, 7.227, -0.639], [0.0, 3.613, -0.639], [-2.555, 3.613, -0.639], [-2.555, 7.227, -0.639], [2.555, 3.613, -0.639], [0.0, 7.227, -0.639], [0.0, 9.936, 0.639], [0.0, 2.71, 0.639], [2.555, 6.323, 0.639], [-2.555, 6.323, 0.639], [2.555, 2.71, 0.639], [0.0, 6.323, 0.639], [1.278, 1.807, 0.639], [1.278, 5.42, 0.639], [-1.278, 5.42, 0.639], [-1.278, 9.033, 0.639], [-1.278, 1.807, 0.639], [-3.832, 5.42, 0.639], [1.278, 0.903, 1.916], [1.278, 4.517, 1.916], [-1.278, 4.517, 1.916], [-1.278, 8.13, 1.916], [3.832, 4.517, 1.916], [1.278, 8.13, 1.916], [2.555, 3.613, 1.916], [-2.555, 3.613, 1.916], [0.0, 7.227, 1.916], [-5.11, 7.227, 1.916], [0.0, 3.613, 1.916], [-2.555, 7.227, 1.916], [2.555, 2.71, 3.194], [2.555, 6.323, 3.194], [0.0, 6.323, 3.194], [0.0, 9.936, 3.194], [0.0, 2.71, 3.194], [-2.555, 6.323, 3.194], [-1.278, 1.807, 3.194], [-1.278, 5.42, 3.194], [-3.832, 5.42, 3.194], [1.278, 1.807, 3.194], [1.278, 5.42, 3.194], [-1.278, 9.033, 3.194], [0.006, 3.607, 4.459], [-2.556, 3.612, 4.457], [1.282, 4.509, 4.467], [2.561, 3.607, 4.458], [3.836, 4.51, 4.468], [0.006, -0.008, 4.466], [-1.275, 4.51, 4.473], [-0.004, 7.222, 4.459], [1.273, 8.125, 4.474], [-2.553, 7.22, 4.461], [1.282, 0.897, 4.477], [-1.28, 8.124, 4.475], [1.276, 5.425, 5.701], [-1.272, 1.802, 5.71], [-1.277, 5.419, 5.723], [0.003, 2.699, 5.74], [-3.83, 5.41, 5.735], [-1.271, 9.021, 5.734], [2.558, 6.316, 5.742], [1.283, 1.799, 5.735], [2.56, 2.702, 5.752], [-0.002, 6.318, 5.745], [0.004, 9.92, 5.751], [-2.553, 6.321, 5.759], [0.009, -0.004, 7.026], [2.556, 3.632, 7.031], [3.839, 4.486, 7.02], [-0.003, 3.611, 7.031], [-2.556, 3.621, 7.026], [1.273, 4.495, 7.028], [-1.277, 4.485, 7.037], [1.268, 8.091, 7.048], [1.278, 0.876, 7.054], [-0.003, 7.216, 7.056], [-2.554, 7.24, 7.067], [-1.27, 8.102, 7.072], [1.26, 5.583, 8.05], [-1.262, 1.923, 8.087], [-1.262, 5.553, 8.096], [-1.284, 9.18, 8.155], [-3.823, 5.514, 8.168], [1.26, 1.924, 8.181], [2.54, 2.67, 8.236], [-0.016, 2.674, 8.262], [2.558, 6.235, 8.256], [-2.536, 6.234, 8.269], [0.011, 9.912, 8.282], [0.008, 6.236, 8.311], [0.19, 0.283, 10.142], [-1.578, 2.903, 10.167], [-3.007, 5.426, 10.239], [2.794, 2.284, 10.26], [0.612, 2.504, 11.444], [-0.145, 9.063, 11.46], [3.218, 4.394, 11.46], [-0.924, 4.948, 11.47], [1.527, 6.828, 11.478], [-2.713, 7.438, 11.515], [1.139, 4.659, 12.906], [-0.556, 7.023, 12.938], [2.846, 2.249, 13.028], [0.264, 0.438, 13.046], [-1.41, 2.854, 13.035], [-3.136, 5.273, 13.048], [3.256, 4.356, 14.466], [-0.153, 9.164, 14.47], [1.556, 6.759, 14.458], [0.714, 2.55, 14.458], [-2.704, 7.372, 14.472], [-0.999, 4.952, 14.466], [2.831, 2.249, 15.948], [-0.572, 7.056, 15.929], [1.129, 4.657, 15.926], [0.278, 0.436, 15.978], [-3.136, 5.262, 15.971], [-1.426, 2.844, 15.938], [3.263, 4.351, 17.435], [-0.156, 9.173, 17.444], [1.557, 6.766, 17.43], [0.693, 2.548, 17.438], [-2.701, 7.37, 17.432], [-0.997, 4.951, 17.427]]}, "structure_relaxed_in_r2scan": {"lattice_angstrom": [[5.11, 3.613, 0.0], [-5.11, 7.227, 0.0], [2.502, -2.598, 31.857]], "species": ["Rh", "Rh", "Rh", "Rh", "Rh", "Rh", "Ga", "Ga", "Ga", "Ga", "Ga", "Ga", "Rh", "Rh", "Rh", "Rh", "N", "N", "N", "N", "N", "B", "N", "B", "B", "B", "B", "B", "B", "N", "N", "N", "N", "B", "N", "B", "N", "B", "B", "B", "N", "N", "N", "N", "B", "B", "B", "N", "N", "B", "B", "B", "N", "N", "B", "B", "N", "B", "N", "N", "B", "N", "B", "B", "N", "N", "N", "N", "N", "N", "B", "B", "B", "B", "B", "B", "N", "N", "N", "N", "N", "N", "B", "B", "B", "B", "B", "B", "N", "N", "N", "N", "N", "N", "B", "B", "B", "B", "B", "B", "N", "N", "N", "N", "N", "N", "B", "B", "B", "B", "B", "B", "N", "N", "N", "N", "N", "N", "B", "B", "B", "B", "B", "B", "N", "N", "N", "N", "N", "N", "B", "B", "B", "B", "B", "B", "B", "B", "N", "B", "N", "B", "N", "B", "N", "B", "N", "N", "B", "B", "B", "N", "B", "B", "N", "B", "N", "N", "N", "N", "B", "B", "N", "B", "B", "N", "N", "N", "N", "B", "B", "N", "B", "B", "B", "B", "B", "B", "N", "N", "N", "N", "N", "N", "Rh", "Rh", "Rh", "Rh", "Ga", "Ga", "Ga", "Ga", "Ga", "Ga", "Rh", "Rh", "Rh", "Rh", "Rh", "Rh", "Ga", "Ga", "Ga", "Ga", "Ga", "Ga", "Rh", "Rh", "Rh", "Rh", "Rh", "Rh", "Ga", "Ga", "Ga", "Ga", "Ga", "Ga"], "cartesian_positions_angstrom": [[1.186, 9.078, -13.027], [0.31, 4.831, -13.012], [2.05, 2.415, -13.012], [-1.342, 7.26, -13.029], [4.597, 4.273, -12.912], [2.91, 6.651, -12.857], [-3.493, 7.498, -11.465], [0.848, 6.907, -11.437], [2.477, 4.496, -11.423], [-1.742, 5.199, -11.408], [-0.121, 2.695, -11.416], [-0.942, 9.492, -11.414], [1.213, 9.027, -10.226], [0.402, 4.773, -10.17], [-1.251, 7.404, -10.168], [1.952, 2.356, -10.106], [3.834, 4.478, -8.323], [-3.817, 8.138, -8.323], [1.288, 8.088, -8.288], [-1.266, 4.424, -8.26], [1.258, 4.5, -8.224], [2.542, 3.693, -8.27], [-1.274, 8.081, -8.199], [-2.551, 7.337, -8.19], [-0.013, 7.323, -8.186], [-0.001, 0.208, -8.145], [0.007, 3.732, -8.08], [-2.549, 3.783, -8.068], [3.82, 5.404, -7.078], [0.011, 9.951, -7.067], [2.549, 6.315, -7.045], [-0.001, 2.669, -7.035], [-2.554, 6.302, -7.052], [-1.282, 9.083, -7.058], [-0.007, 6.309, -7.041], [-3.832, 5.439, -7.052], [2.546, 2.703, -7.04], [-1.274, 5.425, -7.057], [1.267, 5.443, -7.035], [1.289, 1.81, -7.049], [3.827, 4.507, -5.753], [1.273, 8.136, -5.749], [-1.277, 8.139, -5.75], [1.28, 0.903, -5.748], [-0.007, 7.234, -5.742], [2.549, 3.61, -5.752], [-2.553, 7.23, -5.744], [-1.278, 4.514, -5.743], [1.274, 4.52, -5.739], [0.002, 0.009, -5.738], [0.0, 3.612, -5.727], [-2.556, 3.623, -5.724], [-0.007, 6.324, -4.47], [-0.0, 9.935, -4.473], [-1.28, 9.033, -4.473], [-1.282, 1.797, -4.48], [2.552, 6.321, -4.472], [-3.836, 5.419, -4.472], [-2.556, 6.318, -4.471], [-0.003, 2.701, -4.47], [1.271, 5.419, -4.469], [2.553, 2.707, -4.469], [-1.279, 5.416, -4.472], [1.28, 1.802, -4.472], [1.278, 8.13, -3.194], [1.278, 0.903, -3.194], [3.832, 4.517, -3.194], [-1.278, 4.517, -3.194], [-1.278, 8.13, -3.194], [1.278, 4.517, -3.194], [-2.555, 7.227, -3.194], [2.555, 3.613, -3.194], [0.0, 3.613, -3.194], [0.0, 7.227, -3.194], [-5.11, 7.227, -3.194], [-2.555, 3.613, -3.194], [-2.555, 6.323, -1.916], [2.555, 2.71, -1.916], [0.0, 2.71, -1.916], [0.0, 6.323, -1.916], [0.0, 9.936, -1.916], [2.555, 6.323, -1.916], [-1.278, 9.033, -1.916], [-1.278, 1.807, -1.916], [1.278, 5.42, -1.916], [-3.832, 5.42, -1.916], [1.278, 1.807, -1.916], [-1.278, 5.42, -1.916], [-1.278, 8.13, -0.639], [3.832, 4.517, -0.639], [1.278, 4.517, -0.639], [1.278, 8.13, -0.639], [1.278, 0.903, -0.639], [-1.278, 4.517, -0.639], [-5.11, 7.227, -0.639], [0.0, 3.613, -0.639], [-2.555, 3.613, -0.639], [-2.555, 7.227, -0.639], [2.555, 3.613, -0.639], [0.0, 7.227, -0.639], [0.0, 9.936, 0.639], [0.0, 2.71, 0.639], [2.555, 6.323, 0.639], [-2.555, 6.323, 0.639], [2.555, 2.71, 0.639], [0.0, 6.323, 0.639], [1.278, 1.807, 0.639], [1.278, 5.42, 0.639], [-1.278, 5.42, 0.639], [-1.278, 9.033, 0.639], [-1.278, 1.807, 0.639], [-3.832, 5.42, 0.639], [1.278, 0.903, 1.916], [1.278, 4.517, 1.916], [-1.278, 4.517, 1.916], [-1.278, 8.13, 1.916], [3.832, 4.517, 1.916], [1.278, 8.13, 1.916], [2.555, 3.613, 1.916], [-2.555, 3.613, 1.916], [0.0, 7.227, 1.916], [-5.11, 7.227, 1.916], [0.0, 3.613, 1.916], [-2.555, 7.227, 1.916], [2.555, 2.71, 3.194], [2.555, 6.323, 3.194], [0.0, 6.323, 3.194], [0.0, 9.936, 3.194], [0.0, 2.71, 3.194], [-2.555, 6.323, 3.194], [-1.278, 1.807, 3.194], [-1.278, 5.42, 3.194], [-3.832, 5.42, 3.194], [1.278, 1.807, 3.194], [1.278, 5.42, 3.194], [-1.278, 9.033, 3.194], [0.001, 3.616, 4.468], [-2.554, 3.617, 4.467], [1.282, 4.517, 4.469], [2.561, 3.612, 4.469], [3.838, 4.516, 4.469], [0.006, -0.002, 4.47], [-1.278, 4.519, 4.47], [-0.002, 7.231, 4.471], [1.279, 8.131, 4.476], [-2.555, 7.228, 4.476], [1.28, 0.904, 4.475], [-1.278, 8.132, 4.478], [1.276, 5.437, 5.72], [-1.269, 1.817, 5.731], [-1.279, 5.432, 5.736], [0.007, 2.718, 5.737], [-3.829, 5.423, 5.746], [-1.271, 9.04, 5.745], [2.558, 6.331, 5.741], [1.282, 1.816, 5.744], [2.56, 2.711, 5.743], [-0.003, 6.333, 5.742], [0.008, 9.932, 5.739], [-2.555, 6.33, 5.756], [0.015, 0.009, 7.023], [2.562, 3.636, 7.04], [3.847, 4.494, 7.022], [-0.0, 3.628, 7.044], [-2.553, 3.628, 7.052], [1.285, 4.513, 7.026], [-1.278, 4.498, 7.036], [1.275, 8.11, 7.048], [1.278, 0.9, 7.043], [0.002, 7.232, 7.082], [-2.556, 7.255, 7.082], [-1.27, 8.123, 7.071], [1.265, 5.589, 8.066], [-1.25, 1.896, 8.14], [-1.267, 5.546, 8.135], [-1.276, 9.191, 8.166], [-3.826, 5.528, 8.183], [1.255, 1.916, 8.212], [2.54, 2.67, 8.221], [-0.016, 2.698, 8.244], [2.566, 6.242, 8.253], [-2.534, 6.254, 8.257], [0.015, 9.944, 8.258], [0.01, 6.248, 8.304], [0.163, 0.294, 10.119], [-1.527, 2.925, 10.145], [-2.972, 5.423, 10.215], [2.821, 2.294, 10.245], [0.614, 2.483, 11.413], [-0.122, 9.082, 11.446], [3.211, 4.427, 11.411], [-0.875, 4.975, 11.439], [1.556, 6.819, 11.454], [-2.722, 7.458, 11.472], [1.152, 4.633, 12.878], [-0.552, 7.032, 12.913], [2.862, 2.232, 13.022], [0.273, 0.441, 13.035], [-1.397, 2.86, 13.017], [-3.128, 5.26, 13.029], [3.268, 4.352, 14.44], [-0.141, 9.164, 14.454], [1.558, 6.752, 14.425], [0.732, 2.547, 14.44], [-2.689, 7.366, 14.447], [-0.99, 4.962, 14.44], [2.855, 2.258, 15.94], [-0.558, 7.068, 15.915], [1.135, 4.658, 15.893], [0.304, 0.442, 15.973], [-3.122, 5.259, 15.956], [-1.42, 2.84, 15.915], [3.283, 4.353, 17.433], [-0.135, 9.183, 17.454], [1.574, 6.773, 17.418], [0.7, 2.547, 17.43], [-2.686, 7.365, 17.426], [-0.985, 4.956, 17.412]]}}, {"contact_face": "(110)", "contact_strains_percent": [4.2, 4.2], "area_angstrom2": 27.7, "formula": "B48Ga14N48Rh14", "electron_barrier_eV": 2.89, "hole_barrier_eV": 2.89, "interface_energy_J_per_m2": 3.6, "k_mesh": [6, 4, 1], "largest_force_eV_per_angstrom": 0.316, "relaxation_settled": true, "thickest_mixed_layer_angstrom": 0.0, "contact_atoms": 28, "contact_atoms_over_3.6_angstrom_from_the_semiconductors": 20, "structure_from_the_learned_potential": {"lattice_angstrom": [[2.555, 3.613, 0.0], [-5.11, 3.613, 0.0], [1.283, -1.796, 35.129]], "species": ["Ga", "Ga", "Rh", "Rh", "Ga", "Rh", "Ga", "Rh", "N", "N", "B", "N", "B", "B", "N", "N", "B", "N", "B", "B", "N", "N", "N", "B", "B", "B", "B", "B", "N", "B", "N", "N", "B", "B", "N", "N", "B", "N", "N", "N", "N", "B", "B", "B", "N", "N", "N", "B", "B", "B", "N", "N", "N", "B", "B", "B", "N", "N", "N", "B", "B", "B", "N", "N", "N", "B", "B", "B", "N", "N", "N", "B", "B", "B", "N", "N", "B", "B", "B", "N", "B", "N", "N", "N", "B", "B", "B", "B", "B", "N", "N", "N", "B", "B", "B", "N", "N", "N", "B", "B", "N", "B", "N", "N", "Rh", "Ga", "Rh", "Ga", "Rh", "Rh", "Ga", "Ga", "Rh", "Ga", "Rh", "Ga", "Rh", "Ga", "Rh", "Ga", "Rh", "Ga", "Rh", "Ga"], "cartesian_positions_angstrom": [[-3.861, 3.012, -13.501], [-1.2, 1.208, -13.431], [-1.238, 3.852, -13.565], [1.308, 2.139, -13.525], [-2.526, 4.685, -11.603], [-2.724, 1.982, -11.506], [0.125, 3.124, -11.488], [0.195, 0.472, -11.338], [-2.569, 6.282, -9.559], [-0.003, 2.652, -9.519], [1.253, 1.822, -9.496], [-2.534, 2.627, -9.489], [-1.266, 5.515, -9.455], [-1.273, 1.869, -9.424], [-1.277, 4.485, -8.313], [1.279, 4.464, -8.299], [-0.004, -0.033, -8.289], [-3.83, 4.467, -8.304], [-2.546, 3.61, -8.296], [0.0, 3.597, -8.286], [-2.553, 2.695, -7.013], [-2.554, 6.299, -7.014], [0.0, 2.694, -7.01], [1.278, 1.79, -7.008], [-1.275, 5.409, -6.999], [-1.275, 1.797, -6.994], [-2.558, 3.6, -5.729], [-0.001, -0.016, -5.732], [-1.278, 4.497, -5.744], [0.0, 3.598, -5.728], [-3.836, 4.501, -5.748], [-1.28, 0.886, -5.743], [-1.281, 5.409, -4.459], [1.278, 1.794, -4.459], [-2.557, 2.698, -4.462], [-0.0, 2.699, -4.462], [-1.277, 1.795, -4.457], [-2.558, 6.315, -4.464], [-1.278, 4.517, -3.194], [-3.832, 4.517, -3.194], [-1.278, 0.903, -3.194], [-2.555, 3.613, -3.194], [-5.11, 3.613, -3.194], [0.0, 3.613, -3.194], [-2.555, 2.71, -1.916], [-2.555, 6.323, -1.916], [0.0, 2.71, -1.916], [-1.278, 5.42, -1.916], [1.278, 1.807, -1.916], [-1.278, 1.807, -1.916], [-1.278, 4.517, -0.639], [-3.832, 4.517, -0.639], [-1.278, 0.903, -0.639], [-2.555, 3.613, -0.639], [0.0, 0.0, -0.639], [0.0, 3.613, -0.639], [-2.555, 2.71, 0.639], [-2.555, 6.323, 0.639], [0.0, 2.71, 0.639], [-1.278, 5.42, 0.639], [-3.832, 5.42, 0.639], [-1.278, 1.807, 0.639], [-1.278, 4.517, 1.916], [-3.832, 4.517, 1.916], [-1.278, 0.903, 1.916], [-2.555, 3.613, 1.916], [-5.11, 3.613, 1.916], [0.0, 3.613, 1.916], [-2.555, 2.71, 3.194], [-2.555, 6.323, 3.194], [0.0, 2.71, 3.194], [-1.278, 5.42, 3.194], [1.278, 1.807, 3.194], [-1.278, 1.807, 3.194], [-1.276, 0.9, 4.466], [-1.276, 4.509, 4.464], [0.001, -0.006, 4.454], [-2.554, 3.607, 4.456], [0.004, 3.607, 4.456], [-3.834, 4.511, 4.463], [-1.276, 1.798, 5.734], [-2.551, 6.31, 5.737], [-2.556, 2.697, 5.74], [0.001, 2.698, 5.741], [1.28, 1.798, 5.729], [-1.275, 5.407, 5.731], [0.006, -0.01, 6.992], [0.007, 3.607, 6.998], [-2.553, 3.602, 7.001], [-1.271, 0.89, 7.015], [-3.832, 4.503, 7.007], [-1.273, 4.497, 7.011], [1.282, 1.802, 8.28], [-1.268, 1.82, 8.29], [-1.279, 5.396, 8.288], [-2.548, 6.281, 8.3], [-2.554, 2.674, 8.3], [0.004, 2.688, 8.312], [0.003, 0.077, 9.421], [0.017, 3.721, 9.453], [1.3, 4.453, 9.483], [-2.577, 3.644, 9.491], [-3.835, 4.472, 9.516], [-1.287, 4.487, 9.56], [-1.071, 5.91, 11.338], [-3.702, 4.944, 11.486], [1.118, 3.802, 11.501], [-1.238, 2.895, 11.603], [-2.518, 3.96, 13.523], [0.048, 2.06, 13.564], [-2.47, 6.642, 13.429], [-0.02, 4.834, 13.498], [1.317, 3.909, 15.528], [-3.79, 4.811, 15.562], [-1.256, 5.714, 15.535], [-1.247, 3.004, 15.531], [0.03, 2.122, 17.564], [-2.532, 6.624, 17.564], [-2.525, 3.879, 17.564], [0.038, 4.803, 17.564], [1.316, 3.904, 19.598], [-3.791, 4.809, 19.567], [-1.257, 5.713, 19.59], [-1.248, 3.001, 19.597]]}, "structure_relaxed_in_r2scan": {"lattice_angstrom": [[2.555, 3.613, 0.0], [-5.11, 3.613, 0.0], [1.278, -1.815, 35.127]], "species": ["Ga", "Ga", "Rh", "Rh", "Ga", "Rh", "Ga", "Rh", "N", "N", "B", "N", "B", "B", "N", "N", "B", "N", "B", "B", "N", "N", "N", "B", "B", "B", "B", "B", "N", "B", "N", "N", "B", "B", "N", "N", "B", "N", "N", "N", "N", "B", "B", "B", "N", "N", "N", "B", "B", "B", "N", "N", "N", "B", "B", "B", "N", "N", "N", "B", "B", "B", "N", "N", "N", "B", "B", "B", "N", "N", "N", "B", "B", "B", "N", "N", "B", "B", "B", "N", "B", "N", "N", "N", "B", "B", "B", "B", "B", "N", "N", "N", "B", "B", "B", "N", "N", "N", "B", "B", "N", "B", "N", "N", "Rh", "Ga", "Rh", "Ga", "Rh", "Rh", "Ga", "Ga", "Rh", "Ga", "Rh", "Ga", "Rh", "Ga", "Rh", "Ga", "Rh", "Ga", "Rh", "Ga"], "cartesian_positions_angstrom": [[-3.84, 3.018, -13.526], [-1.196, 1.222, -13.441], [-1.235, 3.856, -13.548], [1.311, 2.166, -13.492], [-2.512, 4.708, -11.587], [-2.72, 2.014, -11.501], [0.11, 3.151, -11.482], [0.227, 0.472, -11.354], [-2.567, 6.325, -9.568], [-0.002, 2.689, -9.526], [1.254, 1.835, -9.54], [-2.536, 2.664, -9.491], [-1.267, 5.537, -9.487], [-1.278, 1.904, -9.438], [-1.281, 4.517, -8.315], [1.278, 4.5, -8.304], [-0.006, -0.0, -8.314], [-3.831, 4.502, -8.306], [-2.552, 3.642, -8.317], [-0.002, 3.628, -8.307], [-2.554, 2.721, -7.013], [-2.559, 6.332, -7.017], [0.001, 2.719, -7.013], [1.277, 1.813, -7.027], [-1.279, 5.438, -7.02], [-1.277, 1.823, -7.009], [-2.553, 3.618, -5.743], [-0.002, 0.009, -5.748], [-1.276, 4.524, -5.746], [-0.001, 3.616, -5.741], [-3.83, 4.52, -5.749], [-1.283, 0.91, -5.742], [-1.282, 5.425, -4.467], [1.28, 1.806, -4.47], [-2.557, 2.709, -4.468], [0.005, 2.709, -4.466], [-1.276, 1.813, -4.464], [-2.559, 6.328, -4.472], [-1.278, 4.517, -3.194], [-3.832, 4.517, -3.194], [-1.278, 0.903, -3.194], [-2.555, 3.613, -3.194], [-5.11, 3.613, -3.194], [0.0, 3.613, -3.194], [-2.555, 2.71, -1.916], [-2.555, 6.323, -1.916], [0.0, 2.71, -1.916], [-1.278, 5.42, -1.916], [1.278, 1.807, -1.916], [-1.278, 1.807, -1.916], [-1.278, 4.517, -0.639], [-3.832, 4.517, -0.639], [-1.278, 0.903, -0.639], [-2.555, 3.613, -0.639], [0.0, 0.0, -0.639], [0.0, 3.613, -0.639], [-2.555, 2.71, 0.639], [-2.555, 6.323, 0.639], [0.0, 2.71, 0.639], [-1.278, 5.42, 0.639], [-3.832, 5.42, 0.639], [-1.278, 1.807, 0.639], [-1.278, 4.517, 1.916], [-3.832, 4.517, 1.916], [-1.278, 0.903, 1.916], [-2.555, 3.613, 1.916], [-5.11, 3.613, 1.916], [0.0, 3.613, 1.916], [-2.555, 2.71, 3.194], [-2.555, 6.323, 3.194], [0.0, 2.71, 3.194], [-1.278, 5.42, 3.194], [1.278, 1.807, 3.194], [-1.278, 1.807, 3.194], [-1.281, 0.906, 4.468], [-1.273, 4.517, 4.469], [-0.004, 0.004, 4.466], [-2.552, 3.614, 4.47], [0.002, 3.612, 4.472], [-3.832, 4.513, 4.465], [-1.274, 1.807, 5.747], [-2.558, 6.325, 5.743], [-2.555, 2.706, 5.744], [0.004, 2.71, 5.751], [1.277, 1.803, 5.743], [-1.28, 5.42, 5.746], [0.001, 0.01, 7.012], [0.0, 3.625, 7.022], [-2.554, 3.614, 7.022], [-1.276, 0.909, 7.018], [-3.832, 4.521, 7.017], [-1.279, 4.519, 7.017], [1.281, 1.82, 8.309], [-1.276, 1.839, 8.316], [-1.283, 5.409, 8.316], [-2.548, 6.304, 8.307], [-2.56, 2.695, 8.305], [-0.0, 2.704, 8.317], [-0.003, 0.096, 9.438], [0.014, 3.725, 9.487], [1.296, 4.473, 9.49], [-2.579, 3.638, 9.542], [-3.835, 4.491, 9.526], [-1.287, 4.509, 9.57], [-1.049, 5.886, 11.354], [-3.722, 4.952, 11.482], [1.113, 3.815, 11.5], [-1.234, 2.896, 11.588], [-2.52, 3.967, 13.492], [0.043, 2.044, 13.548], [-2.472, 6.636, 13.441], [-0.006, 4.819, 13.526], [1.317, 3.901, 15.535], [-3.787, 4.81, 15.559], [-1.26, 5.719, 15.53], [-1.252, 3.004, 15.525], [0.032, 2.126, 17.563], [-2.527, 6.622, 17.563], [-2.527, 3.873, 17.563], [0.03, 4.804, 17.563], [1.318, 3.9, 19.592], [-3.787, 4.809, 19.568], [-1.261, 5.717, 19.597], [-1.252, 3.003, 19.602]]}}, {"contact_face": "(100)", "contact_strains_percent": [5.9, -3.3], "area_angstrom2": 46.2, "formula": "B80Ga20N80Rh23", "electron_barrier_eV": 2.94, "hole_barrier_eV": 2.84, "interface_energy_J_per_m2": 3.96, "k_mesh": [6, 4, 1], "largest_force_eV_per_angstrom": 0.139, "relaxation_settled": true, "thickest_mixed_layer_angstrom": 0.0, "contact_atoms": 43, "contact_atoms_over_3.6_angstrom_from_the_semiconductors": 27, "structure_from_the_learned_potential": {"lattice_angstrom": [[2.555, 3.613, 0.0], [-7.665, 7.227, 0.0], [-3.823, 1.795, 34.444]], "species": ["Rh", "Rh", "Rh", "Rh", "Rh", "Ga", "Ga", "Ga", "Ga", "Ga", "Rh", "Rh", "Rh", "Rh", "N", "N", "N", "N", "B", "N", "B", "B", "B", "B", "N", "B", "N", "N", "B", "N", "B", "B", "N", "B", "N", "N", "N", "B", "N", "N", "B", "B", "B", "B", "B", "N", "N", "B", "B", "B", "N", "N", "B", "N", "B", "N", "B", "B", "N", "N", "B", "B", "N", "N", "N", "N", "N", "N", "N", "B", "B", "B", "B", "B", "N", "N", "N", "N", "N", "B", "B", "B", "B", "B", "N", "N", "N", "N", "N", "B", "B", "B", "B", "B", "N", "N", "N", "N", "N", "B", "B", "B", "B", "B", "N", "N", "N", "N", "N", "B", "B", "B", "B", "B", "N", "N", "N", "N", "N", "B", "B", "B", "B", "B", "N", "N", "B", "N", "B", "N", "B", "B", "B", "N", "N", "B", "B", "N", "B", "N", "N", "N", "B", "B", "B", "N", "B", "B", "B", "N", "B", "N", "N", "N", "N", "B", "B", "N", "B", "N", "B", "B", "N", "N", "B", "B", "B", "B", "N", "B", "N", "N", "N", "N", "Rh", "Rh", "Rh", "Rh", "Ga", "Ga", "Ga", "Ga", "Ga", "Rh", "Rh", "Rh", "Rh", "Rh", "Ga", "Ga", "Ga", "Ga", "Ga", "Rh", "Rh", "Rh", "Rh", "Rh", "Ga", "Ga", "Ga", "Ga", "Ga"], "cartesian_positions_angstrom": [[-1.735, 3.07, -14.317], [-2.286, 5.967, -14.309], [-5.38, 5.27, -14.286], [-5.87, 8.147, -14.233], [1.313, 3.77, -14.24], [-3.58, 4.18, -12.871], [-0.499, 4.774, -12.742], [-4.536, 10.044, -12.651], [0.051, 1.959, -12.64], [-4.104, 7.322, -12.623], [-2.309, 5.981, -11.535], [-1.956, 3.029, -11.516], [-5.168, 5.426, -11.451], [1.373, 3.882, -11.215], [-5.145, 9.904, -9.569], [0.023, 2.664, -9.522], [-2.538, 2.622, -9.52], [-5.117, 6.272, -9.524], [-1.25, 1.833, -9.501], [-2.561, 6.245, -9.489], [-3.839, 9.156, -9.483], [-3.85, 5.52, -9.426], [-1.283, 5.53, -9.41], [1.275, 1.977, -9.311], [-3.837, 8.119, -8.332], [-5.102, 7.239, -8.322], [-3.831, 4.476, -8.324], [-1.263, 4.476, -8.321], [-2.541, 3.596, -8.307], [-6.389, 8.099, -8.314], [-2.555, 7.235, -8.307], [-0.007, -0.005, -8.285], [1.296, 4.488, -8.274], [0.016, 3.613, -8.283], [-5.104, 6.319, -7.027], [-2.553, 2.701, -7.012], [-5.102, 9.93, -7.012], [-3.826, 9.03, -7.005], [-2.558, 6.318, -7.023], [0.005, 2.709, -7.004], [-1.271, 1.808, -6.993], [-3.826, 5.414, -7.008], [-1.277, 5.418, -6.997], [1.279, 1.814, -6.973], [-5.106, 7.222, -5.738], [-3.834, 4.508, -5.752], [-3.83, 8.121, -5.748], [0.001, 0.001, -5.733], [-2.557, 3.61, -5.737], [-2.554, 7.22, -5.741], [-1.278, 4.507, -5.742], [-6.386, 8.124, -5.738], [0.003, 3.614, -5.73], [1.278, 4.512, -5.736], [-3.833, 5.418, -4.471], [-5.114, 6.316, -4.47], [-3.834, 9.031, -4.468], [-1.279, 5.423, -4.465], [-2.558, 6.32, -4.469], [-5.107, 9.936, -4.471], [1.279, 1.813, -4.46], [-1.273, 1.805, -4.459], [-2.552, 2.702, -4.472], [-0.002, 2.708, -4.468], [-3.832, 8.13, -3.194], [-1.278, 4.517, -3.194], [-3.832, 4.517, -3.194], [-6.387, 8.13, -3.194], [1.278, 4.517, -3.194], [-5.11, 7.227, -3.194], [-2.555, 3.613, -3.194], [-2.555, 7.227, -3.194], [-7.665, 7.227, -3.194], [0.0, 3.613, -3.194], [-5.11, 6.323, -1.916], [-2.555, 2.71, -1.916], [-2.555, 6.323, -1.916], [-5.11, 9.936, -1.916], [0.0, 2.71, -1.916], [-3.832, 9.033, -1.916], [-1.278, 5.42, -1.916], [-3.832, 5.42, -1.916], [-6.387, 9.033, -1.916], [-1.278, 1.807, -1.916], [-3.832, 8.13, -0.639], [-1.278, 4.517, -0.639], [-3.832, 4.517, -0.639], [-6.387, 8.13, -0.639], [1.278, 4.517, -0.639], [-5.11, 7.227, -0.639], [-2.555, 3.613, -0.639], [-2.555, 7.227, -0.639], [-7.665, 7.227, -0.639], [0.0, 3.613, -0.639], [-5.11, 6.323, 0.639], [-2.555, 2.71, 0.639], [-2.555, 6.323, 0.639], [-5.11, 9.936, 0.639], [0.0, 2.71, 0.639], [-3.832, 9.033, 0.639], [-1.278, 5.42, 0.639], [-3.832, 5.42, 0.639], [-6.387, 9.033, 0.639], [-1.278, 1.807, 0.639], [-3.832, 8.13, 1.916], [-1.278, 4.517, 1.916], [-3.832, 4.517, 1.916], [-6.387, 8.13, 1.916], [1.278, 4.517, 1.916], [-5.11, 7.227, 1.916], [-2.555, 3.613, 1.916], [-2.555, 7.227, 1.916], [-7.665, 7.227, 1.916], [0.0, 3.613, 1.916], [-5.11, 6.323, 3.194], [-2.555, 2.71, 3.194], [-2.555, 6.323, 3.194], [-5.11, 9.936, 3.194], [0.0, 2.71, 3.194], [-3.832, 9.033, 3.194], [-1.278, 5.42, 3.194], [-3.832, 5.42, 3.194], [-6.387, 9.033, 3.194], [-1.278, 1.807, 3.194], [-3.826, 4.513, 4.467], [-1.277, 4.516, 4.472], [-2.55, 7.23, 4.462], [-6.384, 8.127, 4.475], [-2.549, 3.612, 4.462], [-3.828, 8.129, 4.475], [-5.104, 7.229, 4.467], [0.005, 0.0, 4.468], [0.0, 3.613, 4.469], [1.279, 4.51, 4.472], [-2.544, 6.322, 5.735], [-3.819, 5.421, 5.73], [-1.27, 5.419, 5.737], [-5.107, 9.937, 5.752], [1.284, 1.807, 5.745], [-2.547, 2.704, 5.742], [-5.099, 6.319, 5.746], [0.002, 2.704, 5.75], [-3.826, 9.038, 5.742], [-1.271, 1.799, 5.743], [-2.554, 3.618, 6.979], [-3.825, 4.519, 7.006], [-2.545, 7.23, 6.993], [0.008, 0.002, 7.01], [0.005, 3.614, 7.01], [-1.273, 4.512, 7.015], [-5.104, 7.227, 7.001], [-3.827, 8.125, 7.017], [-6.384, 8.127, 7.023], [1.281, 4.515, 7.032], [-2.536, 6.3, 8.277], [-1.281, 5.42, 8.288], [-3.816, 5.425, 8.287], [-5.104, 9.903, 8.322], [-3.815, 9.02, 8.316], [-2.55, 2.68, 8.322], [-1.265, 1.82, 8.327], [1.281, 1.818, 8.314], [-0.003, 2.7, 8.331], [-5.093, 6.289, 8.323], [-2.551, 3.781, 9.32], [-5.11, 7.342, 9.417], [-0.007, 0.1, 9.435], [0.005, 3.736, 9.484], [-6.388, 8.058, 9.497], [-2.522, 7.26, 9.504], [1.282, 4.465, 9.525], [-3.809, 8.048, 9.528], [-3.802, 4.475, 9.525], [-1.303, 4.483, 9.569], [-2.457, 5.673, 11.228], [1.234, 3.608, 11.449], [-3.217, 8.444, 11.522], [-6.127, 7.781, 11.539], [-0.263, 1.892, 12.625], [-3.768, 3.755, 12.641], [-0.693, 4.615, 12.649], [-4.32, 6.575, 12.746], [-4.844, 9.593, 12.874], [-2.504, 5.572, 14.246], [-2.025, 2.72, 14.232], [1.017, 3.455, 14.284], [-6.107, 7.766, 14.31], [-3.001, 8.482, 14.32], [-4.83, 9.574, 15.748], [-4.306, 6.687, 15.732], [-3.793, 3.789, 15.729], [-0.736, 4.531, 15.732], [-0.231, 1.638, 15.719], [-6.117, 7.769, 17.222], [-3.028, 8.488, 17.223], [-2.514, 5.603, 17.223], [-2.01, 2.724, 17.221], [1.04, 3.446, 17.222], [-4.831, 9.572, 18.697], [-4.307, 6.685, 18.713], [-3.795, 3.786, 18.716], [-0.737, 4.53, 18.714], [-0.231, 1.636, 18.725]]}, "structure_relaxed_in_r2scan": {"lattice_angstrom": [[2.555, 3.613, 0.0], [-7.665, 7.227, 0.0], [-3.84, 1.799, 34.458]], "species": ["Rh", "Rh", "Rh", "Rh", "Rh", "Ga", "Ga", "Ga", "Ga", "Ga", "Rh", "Rh", "Rh", "Rh", "N", "N", "N", "N", "B", "N", "B", "B", "B", "B", "N", "B", "N", "N", "B", "N", "B", "B", "N", "B", "N", "N", "N", "B", "N", "N", "B", "B", "B", "B", "B", "N", "N", "B", "B", "B", "N", "N", "B", "N", "B", "N", "B", "B", "N", "N", "B", "B", "N", "N", "N", "N", "N", "N", "N", "B", "B", "B", "B", "B", "N", "N", "N", "N", "N", "B", "B", "B", "B", "B", "N", "N", "N", "N", "N", "B", "B", "B", "B", "B", "N", "N", "N", "N", "N", "B", "B", "B", "B", "B", "N", "N", "N", "N", "N", "B", "B", "B", "B", "B", "N", "N", "N", "N", "N", "B", "B", "B", "B", "B", "N", "N", "B", "N", "B", "N", "B", "B", "B", "N", "N", "B", "B", "N", "B", "N", "N", "N", "B", "B", "B", "N", "B", "B", "B", "N", "B", "N", "N", "N", "N", "B", "B", "N", "B", "N", "B", "B", "N", "N", "B", "B", "B", "B", "N", "B", "N", "N", "N", "N", "Rh", "Rh", "Rh", "Rh", "Ga", "Ga", "Ga", "Ga", "Ga", "Rh", "Rh", "Rh", "Rh", "Rh", "Ga", "Ga", "Ga", "Ga", "Ga", "Rh", "Rh", "Rh", "Rh", "Rh", "Ga", "Ga", "Ga", "Ga", "Ga"], "cartesian_positions_angstrom": [[-1.612, 3.075, -14.314], [-2.159, 5.974, -14.325], [-5.274, 5.256, -14.292], [-5.767, 8.136, -14.221], [1.408, 3.772, -14.267], [-3.43, 4.202, -12.851], [-0.382, 4.812, -12.759], [-4.456, 10.008, -12.641], [0.134, 1.918, -12.64], [-3.994, 7.286, -12.623], [-2.152, 6.01, -11.527], [-1.793, 3.054, -11.464], [-5.066, 5.392, -11.441], [1.382, 3.784, -11.315], [-5.145, 9.911, -9.578], [0.014, 2.667, -9.537], [-2.536, 2.648, -9.515], [-5.117, 6.304, -9.524], [-1.264, 1.832, -9.52], [-2.557, 6.274, -9.488], [-3.825, 9.169, -9.493], [-3.845, 5.541, -9.441], [-1.282, 5.531, -9.438], [1.273, 1.98, -9.339], [-3.835, 8.141, -8.335], [-5.103, 7.264, -8.339], [-3.828, 4.502, -8.324], [-1.271, 4.492, -8.319], [-2.545, 3.616, -8.328], [-6.393, 8.118, -8.317], [-2.553, 7.26, -8.33], [-0.012, 0.007, -8.312], [1.28, 4.49, -8.292], [-0.001, 3.615, -8.312], [-5.108, 6.332, -7.03], [-2.555, 2.707, -7.02], [-5.107, 9.937, -7.017], [-3.827, 9.042, -7.025], [-2.557, 6.328, -7.024], [-0.0, 2.707, -7.009], [-1.279, 1.806, -7.017], [-3.83, 5.428, -7.023], [-1.278, 5.425, -7.018], [1.276, 1.815, -6.994], [-5.106, 7.224, -5.75], [-3.833, 4.518, -5.75], [-3.83, 8.13, -5.752], [-0.002, 0.0, -5.742], [-2.557, 3.613, -5.75], [-2.553, 7.226, -5.75], [-1.279, 4.516, -5.748], [-6.387, 8.128, -5.744], [-0.002, 3.612, -5.741], [1.276, 4.515, -5.744], [-3.83, 5.42, -4.471], [-5.108, 6.322, -4.47], [-3.831, 9.033, -4.472], [-1.277, 5.421, -4.47], [-2.554, 6.324, -4.469], [-5.109, 9.936, -4.468], [1.277, 1.808, -4.465], [-1.28, 1.805, -4.468], [-2.555, 2.711, -4.469], [-0.002, 2.708, -4.466], [-3.832, 8.13, -3.194], [-1.278, 4.517, -3.194], [-3.832, 4.517, -3.194], [-6.387, 8.13, -3.194], [1.278, 4.517, -3.194], [-5.11, 7.227, -3.194], [-2.555, 3.613, -3.194], [-2.555, 7.227, -3.194], [-7.665, 7.227, -3.194], [0.0, 3.613, -3.194], [-5.11, 6.323, -1.916], [-2.555, 2.71, -1.916], [-2.555, 6.323, -1.916], [-5.11, 9.936, -1.916], [0.0, 2.71, -1.916], [-3.832, 9.033, -1.916], [-1.278, 5.42, -1.916], [-3.832, 5.42, -1.916], [-6.387, 9.033, -1.916], [-1.278, 1.807, -1.916], [-3.832, 8.13, -0.639], [-1.278, 4.517, -0.639], [-3.832, 4.517, -0.639], [-6.387, 8.13, -0.639], [1.278, 4.517, -0.639], [-5.11, 7.227, -0.639], [-2.555, 3.613, -0.639], [-2.555, 7.227, -0.639], [-7.665, 7.227, -0.639], [0.0, 3.613, -0.639], [-5.11, 6.323, 0.639], [-2.555, 2.71, 0.639], [-2.555, 6.323, 0.639], [-5.11, 9.936, 0.639], [0.0, 2.71, 0.639], [-3.832, 9.033, 0.639], [-1.278, 5.42, 0.639], [-3.832, 5.42, 0.639], [-6.387, 9.033, 0.639], [-1.278, 1.807, 0.639], [-3.832, 8.13, 1.916], [-1.278, 4.517, 1.916], [-3.832, 4.517, 1.916], [-6.387, 8.13, 1.916], [1.278, 4.517, 1.916], [-5.11, 7.227, 1.916], [-2.555, 3.613, 1.916], [-2.555, 7.227, 1.916], [-7.665, 7.227, 1.916], [0.0, 3.613, 1.916], [-5.11, 6.323, 3.194], [-2.555, 2.71, 3.194], [-2.555, 6.323, 3.194], [-5.11, 9.936, 3.194], [0.0, 2.71, 3.194], [-3.832, 9.033, 3.194], [-1.278, 5.42, 3.194], [-3.832, 5.42, 3.194], [-6.387, 9.033, 3.194], [-1.278, 1.807, 3.194], [-3.835, 4.517, 4.467], [-1.277, 4.516, 4.468], [-2.557, 7.226, 4.468], [-6.387, 8.132, 4.47], [-2.556, 3.615, 4.465], [-3.833, 8.131, 4.47], [-5.11, 7.229, 4.469], [0.002, 0.001, 4.471], [0.002, 3.614, 4.471], [1.279, 4.517, 4.471], [-2.556, 6.323, 5.744], [-3.835, 5.422, 5.741], [-1.278, 5.423, 5.74], [-5.108, 9.941, 5.753], [1.28, 1.81, 5.749], [-2.552, 2.71, 5.745], [-5.111, 6.326, 5.748], [0.004, 2.714, 5.752], [-3.833, 9.035, 5.749], [-1.272, 1.808, 5.75], [-2.557, 3.624, 6.996], [-3.834, 4.514, 7.008], [-2.558, 7.226, 7.018], [0.002, 0.011, 7.024], [0.004, 3.624, 7.025], [-1.275, 4.519, 7.014], [-5.112, 7.233, 7.02], [-3.834, 8.129, 7.018], [-6.389, 8.138, 7.021], [1.279, 4.527, 7.028], [-2.551, 6.294, 8.291], [-1.289, 5.423, 8.313], [-3.833, 5.419, 8.312], [-5.107, 9.919, 8.321], [-3.824, 9.034, 8.329], [-2.561, 2.694, 8.315], [-1.27, 1.84, 8.341], [1.279, 1.837, 8.331], [-0.002, 2.718, 8.332], [-5.104, 6.294, 8.318], [-2.56, 3.782, 9.337], [-5.114, 7.333, 9.437], [-0.012, 0.117, 9.44], [0.007, 3.744, 9.492], [-6.388, 8.076, 9.488], [-2.542, 7.248, 9.519], [1.27, 4.492, 9.524], [-3.814, 8.064, 9.515], [-3.819, 4.47, 9.537], [-1.312, 4.486, 9.578], [-2.457, 5.579, 11.315], [1.318, 3.58, 11.44], [-3.074, 8.466, 11.465], [-5.987, 7.809, 11.526], [-0.165, 1.86, 12.622], [-3.705, 3.716, 12.64], [-0.628, 4.58, 12.641], [-4.219, 6.611, 12.759], [-4.712, 9.614, 12.851], [-2.429, 5.572, 14.267], [-1.939, 2.71, 14.22], [1.108, 3.443, 14.292], [-5.998, 7.774, 14.324], [-2.895, 8.488, 14.314], [-4.733, 9.58, 15.746], [-4.211, 6.687, 15.742], [-3.701, 3.78, 15.734], [-0.648, 4.521, 15.728], [-0.14, 1.631, 15.716], [-6.027, 7.764, 17.229], [-2.943, 8.486, 17.229], [-2.419, 5.598, 17.229], [-1.911, 2.714, 17.229], [1.135, 3.442, 17.229], [-4.733, 9.579, 18.713], [-4.212, 6.686, 18.716], [-3.702, 3.78, 18.724], [-0.649, 4.521, 18.73], [-0.141, 1.63, 18.742]]}}], "notes_on_the_results": {"notes": ["the search could add or remove atoms at the chemical potentials given, as if from a reservoir, and the interface energy includes what that gained; had the two crystals been their only source, with pure elements left over, the same cells would give 3.99 J/m², or less if those elements reacted in turn"]}, "run_times": ["structure search with the learned potential PET-MAD, 4 runs (124 to 218 atoms): 484 to 1,055 s each on 16 vCPUs (AMD EPYC, Intel Xeon).", "r²SCAN relaxation in our DFT code, 4 runs (124 to 218 atoms): 115 to 1,665 s each on 16 vCPUs (AMD EPYC, Intel Xeon).", "r²SCAN single point in our DFT code (170 atoms): 690 s on 16 vCPUs (Intel Xeon).", "r²SCAN single point in our DFT code, 3 runs (124 to 218 atoms): 176 to 310 s each on 16 vCPUs (Intel Xeon)."]}